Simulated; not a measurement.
{"material": "amorphous Sb₅₀Se₅₀", "nominal_atomic_percent": {"Sb": 50.0, "Se": 50.0}, "how_its_cells_were_made": "A learned potential (a NEP) cooled 6 melts of about 100 atoms (starting temperature 1200 K) at 0.7 K/ps, under 0.3 GPa, and another, PET-MAD, annealed them. VASP, in r²SCAN+rVV10 without spin, then relaxed each glass's atoms and volume at 0 K. The melts were cooled under a load, which was chosen to bring six trial glasses near their measured densities. So fast a quench leaves more disorder than a real glass has, and the composition may really crystallise or unmix.", "remarks": ["Some of these results are doubtful; see the notes after them."], "cells": 5, "density": {"method": "The volume that VASP's r²SCAN+rVV10 gave after the learned potential's quench.", "known_error": "It was about 4% under the measured density in 32 chalcogenide glasses and films.", "g_per_cm3": 5.42}, "thermal_conductivity": {"method": "Calculated by the harmonic theory of Allen and Feldman, in r²SCAN+rVV10 without spin, by our plane-wave PAW DFT code. That relaxed each cell's atoms again at its volume, to 0.003 eV/Å, and found its force constants by perturbation theory, at 300 eV and Γ. They were interpolated to 4×4×4 wavevectors, with the long-ranged forces of the Born charges. Those forces are left out in cell 5, where the filled and empty levels at that k-point, which may be a defect's, lie within 0.5 eV, and the levels there are smeared by 0.05 eV. A mode's diffusivity sums its couplings to the others by the heat flux, and we gave that sum's delta function a Gaussian's standard deviation of 0.32 to 0.33 meV, which is four spacings of the lower half of the modes. The modes have Bose–Einstein statistics, and the structure is frozen at every temperature. Anharmonicity, the long free paths of sound waves, any electrons' heat and a film's interfaces are left out.", "known_error": "It usually reads low, and it failed its check on changes. For about 35 chalcogenide glasses and films at room temperature, it gave a median of about 0.75 of the measured value, and 0.6 to 1.15 for eight in ten. Most bulk selenides read about 0.7, as did Ge₂Sb₂Te₅, the best-measured film, while one laboratory's films and two Te-rich glasses mostly read high. It followed the changes among bulk Ge–Ga–Se glasses, but among like tellurides it did worse than assuming none. Other temperatures are unchecked, and many such glasses soften or crystallise below 600 K.", "numerical_tests": "In tests on about ten chalcogenide cells, another k-point moved the value at 300 K by up to 4%, and the recommended 500 eV by about 1% at most. Leaving out the Born charges' forces lowered it by 2 to 6%. VASP's force constants, with our own sum, gave 7% more in one cell. Twice the atoms moved GeSe₂'s by −1 ± 3%.", "at_300_k_w_per_m_k": 0.17, "its_standard_error_over_the_cells": 0.005, "by_cell_at_300_k_w_per_m_k": {"1": 0.164, "2": 0.176, "3": 0.167, "4": 0.159, "5": 0.184}, "thermal_diffusivity_at_300_k_mm2_per_s": 0.13, "by_temperature_w_per_m_k": {"100 K": 0.154, "150 K": 0.163, "200 K": 0.167, "250 K": 0.169, "300 K": 0.17, "400 K": 0.171, "500 K": 0.172, "600 K": 0.172}}, "minimum_thermal_conductivity": {"method": "Cahill and Pohl's formula, for comparison, with the speeds of sound from Voigt's averages of VASP's r²SCAN+rVV10 elastic constants. For those a learned potential proposed how the ions follow a strain.", "known_error": "It reads high. For about 35 chalcogenides, the value at 300 K was a median 1.3 times the measured one, and 1.1 to 2.1 for eight in ten. Such cells' Young's moduli average about 14% under the measured ones, so the speeds are probably a little low.", "longitudinal_and_transverse_speeds_km_per_s": [2.31, 1.24], "at_300_k_w_per_m_k": 0.27, "at_high_temperature_w_per_m_k": 0.27}, "thermodynamics": {"method": "Our harmonic sums over the same r²SCAN+rVV10 modes of our DFT code, at constant volume.", "known_error": "They weren't checked against measurements. They leave out anharmonicity, expansion, the glass transition and the configurational entropy.", "heat_capacity_j_per_g_k": {"100 K": 0.195, "150 K": 0.221, "200 K": 0.232, "250 K": 0.238, "300 K": 0.241, "400 K": 0.244, "500 K": 0.246, "600 K": 0.247}, "vibrational_entropy_at_300_k_j_per_k_and_mole_of_atoms": 45.9, "zero_point_energy_mev_per_atom": 20.9}, "vibrations": {"method": "Our sums over the same harmonic r²SCAN+rVV10 modes and Allen–Feldman diffusivities of our DFT code, with the cells pooled. A participation ratio is 1 where all atoms share a mode's energy equally.", "known_error": "They weren't checked against measurements. In four cells of various glasses, VASP's wavenumbers agreed within about 5 cm⁻¹ (root mean square). So small a cell describes the lowest band poorly, and overstates a localised mode's participation ratio.", "columns": ["per cent of the modes", "their mean diffusivity in mm²/s", "per cent of the conductivity at 300 K", "their mean participation ratio at Γ", "per cent of the infrared intensity at Γ, by the Born charges of cells 1, 2, 3 and 4"], "by_wavenumber_per_cm": {"0 to 20": [2.8, 0.476, 10.7, 0.41, 0.3], "20 to 40": [10.3, 0.287, 23.5, 0.51, 2.8], "40 to 60": [13.7, 0.203, 22.0, 0.49, 4.7], "60 to 80": [13.3, 0.147, 15.3, 0.46, 6.3], "80 to 100": [11.1, 0.107, 9.2, 0.39, 8.7], "100 to 120": [6.9, 0.068, 3.6, 0.24, 9.2], "120 to 140": [4.0, 0.043, 1.3, 0.12, 8.8], "140 to 160": [8.1, 0.046, 2.8, 0.17, 16.8], "160 to 180": [8.9, 0.061, 4.1, 0.22, 19.1], "180 to 200": [9.6, 0.065, 4.6, 0.25, 13.2], "200 to 220": [8.9, 0.041, 2.7, 0.19, 7.9], "220 to 240": [2.6, 0.014, 0.3, 0.08, 2.3]}}, "dielectric_response": {"method": "Perturbation theory in r²SCAN+rVV10 by our DFT code, on one shifted k-point, with the ions' part from the harmonic modes at Γ. One soft mode can dominate that part in a cell, so these are medians over cells 1, 2, 3 and 4.", "known_error": "These weren't checked against measurements, and defect levels in a quenched cell's gap can inflate them. In 99 chalcogenide cells the electronic constant was a median 6% above that of a method in VASP, and the static one 9%. In cells 1, 2, 3 and 4, the program warned that the k-points may be too few for this response.", "electronic_dielectric_constant": 13.8, "static_dielectric_constant": 30.5, "mean_born_charges_e": {"Sb": 2.3, "Se": -2.3}}, "notes_on_the_results": {"remarks": ["1 of the 6 melts ended with crystallites or stacked layers, and is left out."]}, "run_times": ["r²SCAN+rVV10 relaxation, perturbation theory with a field and Allen–Feldman sums in our DFT code, 4 runs (100 atoms): 926 to 1,116 s each on 16 vCPUs (AMD EPYC).", "r²SCAN+rVV10 relaxation, perturbation theory and Allen–Feldman sums in our DFT code (100 atoms): 1,124 s on 16 vCPUs (AMD EPYC)."]}